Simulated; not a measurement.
{"formula": "Hf2TiZn3", "space_group": "P4/mmm", "property": "relaxed structure and formation energy", "method": {"name": "r²SCAN", "program": "dft", "known_error": "On alloys and other crystals with few anions or none in our tests, it missed measured formation enthalpies by 0.05 eV per atom and volumes by 1.5% on average. Its competing phases and elements may have used any of our builds. Put on one zero, their energies agreed within 0.13 meV per atom in nine of ten, but about one magnetic run in fifty ended in another state."}, "notes": ["A learned potential took the relaxation's first steps, and DFT finished it. No distortion of lower symmetry was looked for, except any that an order of spins or orbitals brings, so the crystal may be unstable against one.", "The values with spin–orbit coupling rest on a further run, with no atom moved. All the others leave it out.", "The hull is built from a list of measured and predicted phases of these elements, in the same method. Most of those were relaxed by a learned potential and then loosely by DFT, which in a few left the potential's cell as it was.", "In our tests the cohesive energies of 22 transition metals missed by 0.4 eV per atom on average, and a compound carries its elements' errors in proportion.", "The states at the Fermi level are averaged over about 0.1 eV.", "A label such as Zn1 counts that element's sites, in the structure's order.", "The formation energy is relative to hcp Hf, ω-Ti (lower in r²SCAN than its usual form) and hcp Zn.", "Our list of phases has no other structure of this formula, so none was compared.", "This is the lowest state found from eight collinear starts."], "structure": {"cell": {"a": 3.226, "c": 9.701}, "sites": [["Hf", "2g", 0, 0, 0.3272], ["Ti", "1a", 0, 0, 0], ["Zn", "1d", 0.5, 0.5, 0.5], ["Zn", "2h", 0.5, 0.5, 0.1512]], "relaxed_in": "r²SCAN", "before_relaxation": {"source": "a calculated one from the Alexandria database", "space_group": "P4/mmm", "cell": {"a": 3.245, "c": 9.791}, "sites": [["Hf", "2g", 0, 0, 0.3272], ["Ti", "1a", 0, 0, 0], ["Zn", "1d", 0.5, 0.5, 0.5], ["Zn", "2h", 0.5, 0.5, 0.1512]]}}, "values": {"formation_energy_eV_per_atom": -0.23, "energy_above_hull_meV_per_atom": 21, "cohesive_energy_eV_per_atom": 3.87, "band_gap_eV": 0.0, "states_at_fermi_level_per_eV_per_atom": 0.25, "unenhanced_sommerfeld_coefficient_mJ_per_K2_per_mol_of_atoms": 0.58, "density_g_per_cm3": 9.89, "volume_Å3_per_atom": 16.83, "magnetic_order": "none", "formation_energy_with_spin_orbit_eV_per_atom": -0.231, "band_gap_with_spin_orbit_eV": 0.0, "states_at_fermi_level_with_spin_orbit_per_eV_per_atom": 0.25, "dimensions_of_bonding": 3, "is_polar": false, "nearest_neighbours_Å": {"Ti–Zn": 2.71, "Hf–Zn": 2.83}, "neighbours": {"Hf": "8 Zn (4 at 2.83 and 4 at 2.85 Å), 1 Ti at 3.17 Å and 5 Hf (4 at 3.23 and 1 at 3.35 Å)", "Ti": "8 Zn at 2.71 Å, 2 Hf at 3.17 Å and 4 Ti at 3.23 Å", "Zn1": "8 Hf at 2.83 Å and 4 Zn at 3.23 Å", "Zn2": "4 Ti at 2.71 Å, 4 Hf at 2.85 Å and 5 Zn (1 at 2.93 and 4 at 3.23 Å)"}, "lowest_mixture_of_other_formulas": [{"formula": "Hf6Zn7", "space_group": "R-3m", "share_of_atoms": 0.542, "formation_energy_eV_per_atom": -0.256, "structure_is_from": "OQMD"}, {"formula": "TiZn", "space_group": "P4/mmm", "share_of_atoms": 0.333, "formation_energy_eV_per_atom": -0.263, "structure_is_by_analogy": true}, {"formula": "Hf2Zn", "space_group": "I4/mmm", "share_of_atoms": 0.125, "formation_energy_eV_per_atom": -0.202, "structure_is_from": "the Materials Project"}], "energy_above_that_mixture_meV_per_atom": 21}, "notes_on_the_results": {"notes": ["It has no gap, as the valence and conduction bands overlap, by at least 0.66 eV.", "With spin–orbit coupling it has no gap, as the valence and conduction bands overlap by at least 0.58 eV. Without it there is none, as they overlap by at least 0.66 eV. The two overlaps come from different k-points, so a change in them needn't all be the coupling's."]}, "run_times": {"relaxation_and_ground_state": ["The learned potential PET-MAD, first guess at the structure, which DFT may not use (6 atoms): 14 s on 4 vCPUs (AMD EPYC).", "r²SCAN single point, 14 runs: from 7 s (6 atoms, 384 k-points, light settings) to 42 s (12 atoms, 200 k-points, spin-polarised, light settings) on 4 vCPUs (AMD EPYC), summing to 4.2 min.", "r²SCAN single point, 2 runs (12 atoms, 486 k-points, spin-polarised): 38 to 41 s each on 16 vCPUs (AMD EPYC).", "r²SCAN relaxation (6 atoms, 384 k-points, 4 steps): 15 s on 4 vCPUs (AMD EPYC).", "r²SCAN relaxation, 2 runs (4 steps): 11 s (6 atoms, 972 k-points) and 21 s (12 atoms, 486 k-points) on 16 vCPUs (AMD EPYC).", "r²SCAN single point with band energies, 2 runs (6 atoms, 432 k-points): 13 s (bands at 29 k-points) and 16 s (bands at 211 k-points) on 4 vCPUs (AMD EPYC).", "r²SCAN single point with band energies (6 atoms, 432 k-points, bands at 643 k-points): 10 s on 16 vCPUs (AMD EPYC).", "r²SCAN single point with density of states (6 atoms, 243 k-points, 1,944-point k-mesh for the density of states): 19 s on 4 vCPUs (AMD EPYC).", "r²SCAN+SOC single point with density of states (6 atoms, 243 k-points, 1,944-point k-mesh for the density of states): 46 s on 16 vCPUs (AMD EPYC).", "r²SCAN+SOC single point with band energies (6 atoms, 243 k-points, bands at 13 k-points): 17 s on 4 vCPUs (AMD EPYC).", "Together these used 67 vCPU-minutes."]}}